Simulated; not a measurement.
{"step": "CH2NH* → CH2N* + H*", "face": "Ti₅Si₃(0001)", "about": "Part of a network of reactions for the thermal atomic layer deposition of Ti5Si3 on itself. The slab was cut from the crystal at rev-vdW-DF2's lattice (a = 7.444, c = 5.105 Å), and is 7.7 Å thick, with its lowest 53% of atoms held and Si and Ti outermost. In rev-vdW-DF2 it had the lowest surface energy of 13 endings of 3 low-index faces that aren't polar, each in its smallest cell, at chemical potentials midway between those of the film's equilibria with its two neighbouring solids. It's a magnet in rev-vdW-DF2, with up to 0.3 μB on an atom, and the learned potentials that proposed its structures take no spin. In rev-vdW-DF2's tests of this slab with Cl, CO and an adatom, a finer k-mesh than the energies' moved an energy of adsorption by up to 0.005 eV (0.2%), and more held layers by 0.08 eV (3.8%), where the percentages are of those energies' mean size. The moments lie in the slab's held underside, and the calculated crystal has none. They vary by a few μB a cell with the method and the k-mesh, at little cost in energy. r²SCAN+rVV10 would make the clean slab a stronger magnet, and 10 meV an atom lower than without spin, but that state isn't used.", "method": "Plane-wave PAW DFT in our DFT code. rev-vdW-DF2 made the structures and vibrations, from starts that learned potentials proposed, and r²SCAN+rVV10, optB88-vdW and RPBE are single points on those structures. optB88-vdW is close kin to rev-vdW-DF2, so their agreement shows little, and RPBE has no dispersion, so it binds large fragments too weakly. A star marks what is adsorbed. Each fragment is alone in its cell on a clean face, where a film that grows is crowded and rough. Energies are electronic, with no zero-point energy unless they say so. The slab is Ti54Si36, with its lowest 48 atoms held, in a cell of 1.44 nm² by 22.5 Å, with a dipole correction. Its k-mesh is 2×2 shifted for structures and 3×3 shifted for energies, which are extrapolated from a Gaussian smearing of 0.2 eV. Each energy had a search for lower electronic states. rev-vdW-DF2's also tested for a magnet, and the other methods have spin only where it found one. Wavenumbers are with the slab held still, so by the reduced mass the stretch of a bond to one of its atoms is too low, by up to about half where that atom is much the lighter. Reactants and products are each at their lowest found, and apart, from runs that aren't among those timed here. Free molecules and solids were relaxed in rev-vdW-DF2 too, in cells and meshes of their own, and each method has one cutoff for them and the slab. Atoms count as bonded within 1.22 times the sum of their covalent radii plus 0.1 Å, and hollows of different stacking aren't told apart.", "search": "The learned potential PET-MAD began 18 scans and 40 guesses with the bonds half made, and refined the lowest, which it also tried at 24 other places. Another learned potential climbed from 32 copies of the lowest tops. DFT tried 2 of the lowest paths, and a lower one may exist. Moves between sites and conformers are taken to be faster than the step. One calculator jumped between all these structures, which is the likely cause of any warning on its trajectory's energy.", "known_errors": ["Against 15 barriers of small molecules on Ru, Rh, Ir and NiAl, derived from measurements (three are those of functionals that match molecular beams, one of them RPBE), the mean absolute error was 0.41 eV (46% of the mean size) in rev-vdW-DF2, 0.50 (55%) in r²SCAN+rVV10, 0.35 (39%) in optB88-vdW and 0.16 (18%) in RPBE. On average rev-vdW-DF2 put the 7 from the gas 0.56 eV (77%) too low, the 5 splittings on the surface 0.29 eV (31%) too low and the 3 recombinations 0.28 eV (22%) too high. In rev-vdW-DF2, 29 differences between them of over 0.2 eV (0.87 on average) were 58% off, and 86% had the right sign. So rev-vdW-DF2 missed our pass mark (0.2 eV and 25%, with differences under 50% off and 85% right in sign). RPBE met it. Trends between faces are barely tested. No measured case had a halogen, a precursor or a large ligand, or was on Mo or a silicide.", "A random 162 steps were searched again on PET-MAD alone, about three times as hard and from another seed. In rev-vdW-DF2 its top was over 0.1 eV lower (about 14% of a typical barrier) in 24, and that much higher in 11. Only 10 of the lower ones were converged saddles that lead to the products, and those were at most 0.5 eV lower.", "As a test of the program alone, VASP made r²SCAN+rVV10 single points on the same structures for 1099 steps of smaller fragments without spin. Its barriers differed from our DFT code's by a mean 0.004 eV (0.6% of their mean size), and by at most 0.03."], "outcome": "The top is a saddle that was converged on DFT's forces, with a negative curvature along its mode. DFT relaxations from its two sides gave the structures before and after it. Those could stop at 0.05 eV/Å, so either may be a shelf and no true minimum.", "top_above_the_reactants_eV": {"rev-vdW-DF2": 0.57, "r²SCAN+rVV10": 0.6, "optB88-vdW": 0.58, "RPBE": 0.51, "range": "0.09 eV, 16% of their mean size (0.03 eV without RPBE)"}, "top_above_the_free_molecule_eV": {"rev-vdW-DF2": -2.26, "r²SCAN+rVV10": -2.4, "optB88-vdW": -2.16, "RPBE": -1.29, "range": "1.11 eV, 55% of their mean size (0.24 eV without RPBE)", "signs": "agree"}, "reaction_energy_eV": {"rev-vdW-DF2": -1.58, "r²SCAN+rVV10": -1.67, "optB88-vdW": -1.62, "RPBE": -1.57, "range": "0.10 eV, 6% of their mean size (0.09 eV without RPBE)", "signs": "agree"}, "rates": {"about": "By transition-state theory, at kT/h over the highest in free energy of the top and the two sides, with no tunnelling, diffusion or count of equivalent paths. Where two fragments meet, a constant is per site, and is to be multiplied by both coverages. The adsorbate's atoms vibrate harmonically on a rigid slab, with imaginary modes and those under 50 cm⁻¹ raised to that, which understates the entropy of what is loosely bound.", "°C": [200, 300, 400], "forward": {"rev-vdW-DF2_zero_point_change_to_the_top_eV": -0.18, "rev-vdW-DF2_prefactor_over_the_top_at_300_°C_per_s": "1.7e+13", "log10_rate_constant_per_s": {"rev-vdW-DF2": [8.9, 9.8, 10.4], "r²SCAN+rVV10": [8.6, 9.5, 10.1], "optB88-vdW": [8.9, 9.7, 10.3], "RPBE": [9.5, 10.3, 10.8], "range": [0.9, 0.8, 0.7], "range_without_RPBE": [0.3, 0.3, 0.3]}}, "backward": {"rev-vdW-DF2_zero_point_change_to_the_top_eV": -0.07, "rev-vdW-DF2_prefactor_over_the_top_at_300_°C_per_s": "1.1e+13", "log10_rate_constant_per_s": {"rev-vdW-DF2": [-9.3, -5.3, -2.5], "r²SCAN+rVV10": [-10.5, -6.4, -3.4], "optB88-vdW": [-9.7, -5.7, -2.9], "RPBE": [-8.5, -4.7, -2.0], "range": [2.0, 1.7, 1.4], "range_without_RPBE": [1.2, 1.1, 0.9]}}, "from_the_gas": {"about": "Of an ideal gas that is trapped at every collision, and then either leaves or takes this step, on 15 sites a nm².", "collisions_per_site_and_s_at_10_Pa": [15000.0, 14000.0, 13000.0], "log10_chance_per_collision": {"rev-vdW-DF2": [0.0, 0.0, 0.0], "r²SCAN+rVV10": [0.0, 0.0, 0.0], "optB88-vdW": [0.0, 0.0, 0.0], "RPBE": [0.0, 0.0, 0.0], "range": [0.0, 0.0, 0.0], "range_without_RPBE": [0.0, 0.0, 0.0]}}}, "in_rev-vdW-DF2": {"apart": {"CH2NH*": "C to 1 Si and 1 Ti; H to 1 Ti; N to 3 Ti", "CH2N*": "C to 1 Ti; N to 3 Ti", "H*": "H to 3 Ti"}, "along_the_path": {"before": {"eV_against_the_top_on_the_structures_mesh": -0.38, "parting_N4–H5_Å": 1.05, "bonded": "C to 1 Ti; N to 3 Ti"}, "top": {"eV_against_the_top_on_the_structures_mesh": 0.0, "parting_N4–H5_Å": 1.32, "bonded": "C to 1 Ti; N to 3 Ti; H to 2 Ti"}, "after": {"eV_against_the_top_on_the_structures_mesh": -0.55, "parting_N4–H5_Å": 2.16, "bonded": "C to 1 Ti; N to 3 Ti; H to 1 Si"}}, "at_the_top": {"bonds_to_the_slab_Å": {"C1–Ti(s)": [2.25], "N4–Ti(s)": [2.08, 2.09, 2.13], "H5–Ti(s)": [2.04, 2.04]}, "own_bonds_Å": {"C1–H2": 1.1, "C1–H3": 1.1, "C1–N4": 1.39, "N4–H5": 1.32}, "bader_charge_e": -1.18, "bader_charges_e": {"C1": 0.14, "H2": 0.02, "H3": 0.02, "N4": -1.37, "H5": 0.01}, "work_function_eV": {"clean": 4.54, "with_it": 4.46}, "d_band_centre_of_the_bonded_atoms_when_clean_eV": 0.95, "moment_of_the_cell_μB": {"clean": 2.07, "with_it": 2.92}, "largest_move_of_a_slab_atom_Å": 0.2, "wavenumbers_cm-1": "1125i 162 253 301 353 445 580 718 788 1104 1142 1184 1436 2965 3048", "structure_Å": "C1 0.00 0.00 2.00; H2 0.93 -0.15 2.56; H3 -0.93 -0.15 2.56; N4 0.00 0.96 0.99; H5 0.00 2.28 1.03; Ti(s) 0.00 -0.89 -0.08; Ti(s) -1.55 1.72 -0.18; Ti(s) 1.55 1.72 -0.17"}}, "notes": ["No barrier was sought between the gas and its adsorbed state."], "doubts": ["Some of these results are doubtful; see the notes after them."], "notes_on_the_results": {"doubts": ["CH2NH* has no spin in r²SCAN+rVV10, which would make the slab a stronger magnet. Its energy includes rev-vdW-DF2's change with spin less the clean slab's, of -0.02 eV.", "CH2NH* had the program's warning on its electronic state: unconfirmed state.", "CH2N* has no spin in r²SCAN+rVV10, which would make the slab a stronger magnet. Its energy includes rev-vdW-DF2's change with spin less the clean slab's, of -0.01 eV.", "CH2N* had the program's warning on its electronic state: unconfirmed state.", "H* has no spin in r²SCAN+rVV10, which would make the slab a stronger magnet. Its energy includes rev-vdW-DF2's change with spin less the clean slab's, of -0.03 eV.", "H* had the program's warning on its electronic state: changed order, unconfirmed state.", "The top has no spin in r²SCAN+rVV10, which would make the slab a stronger magnet. Its energy includes rev-vdW-DF2's change with spin less the clean slab's, of -0.03 eV.", "The top had the program's warning on its electronic state: changed order, unconfirmed state."]}, "run_times": ["a search for a fragment's poses with the learned potential PET-MAD (95 atoms): 375 s on 16 vCPUs (Intel Xeon).", "a search for a step's saddles with the learned potential PET-MAD (95 atoms): 976 s on 16 vCPUs (AMD EPYC).", "rev-vdW-DF2 search for a saddle and its ends in our DFT code, with the learned potential PET-MAD choosing the steps (95 atoms): 1,710 s on 16 vCPUs (AMD EPYC).", "rev-vdW-DF2 relaxation of a slab in our DFT code (90 atoms): 360 s on 16 vCPUs (AMD EPYC).", "rev-vdW-DF2 single point on a slab in our DFT code, with a search for lower electronic states, 5 runs (90 to 95 atoms): 71 to 2,087 s each on 16 vCPUs (AMD EPYC, Intel Xeon).", "r²SCAN+rVV10 single point on a slab in our DFT code, with a search for lower electronic states, 2 runs (90 to 95 atoms): 187 to 533 s each on 16 vCPUs (AMD EPYC, Intel Xeon).", "optB88-vdW single point on a slab in our DFT code, with a search for lower electronic states, 2 runs (90 to 95 atoms): 1,603 to 3,261 s each on 16 vCPUs (Intel Xeon).", "RPBE single point on a slab in our DFT code, with a search for lower electronic states, 2 runs (90 to 95 atoms): 799 to 1,485 s each on 16 vCPUs (AMD EPYC, Intel Xeon).", "searches for saddles and their ends with a learned potential, and not DFT (95 atoms): 14 s on one shared H100.", "rev-vdW-DF2 force constants of an adsorbate by finite differences in our DFT code (95 atoms): 1,264 s on 16 vCPUs (AMD EPYC)."]}